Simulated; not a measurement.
{"formula": "Zr2Zn2In", "space_group": "Cmmm", "property": "Bader charges", "method": {"name": "r²SCAN, with Bader's analysis of the density", "program": "our DFT code", "known_error": "In our tests on over 100 crystals, our DFT code's and VASP's mean charges of an element differed by 0.01 e in the median, and by about 0.3 e at most, in perchlorates, where our DFT code's match a calculation with all the electrons."}, "notes": ["A Bader charge is not an oxidation state: in a salt it's usually smaller, and in an alloy it also counts how the atoms share the space.", "Our own script averages the atoms' charges, and gives any maximum of the density on a bond between two like atoms of a non-metal or metalloid to those atoms.", "Electrons between the atoms, as in an electride, count as an atom's unless the density has a maximum there."], "structure": {"cell": {"a": 4.283, "b": 13.59, "c": 3.243}, "sites": [["Zr", "4i", 0, 0.1231, 0], ["Zn", "4j", 0, 0.2976, 0.5], ["In", "2c", 0.5, 0, 0.5]], "relaxed_in": "r²SCAN", "starting_structure": "a calculated one from the Open Quantum Materials Database"}, "values": {"mean_charges_e": {"Zr": 1.18, "Zn": -0.76, "In": -0.83}, "mean_basin_volumes_Å3": {"Zr": 16.9, "Zn": 17.6, "In": 25.2}}, "ground_state": {"method": "r²SCAN", "program": "our DFT code", "energy_above_hull_meV_per_atom": 0, "magnetic_order": "none"}, "run_times": {"this_property": ["Our DFT code, r²SCAN single point with Bader charges (5 atoms, 936 k-points): 21 s on 4 vCPUs (AMD EPYC)."]}}